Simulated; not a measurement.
{"formula": "Ca2AgSbS4", "space_group": "Fmm2", "property": "effective masses", "method": {"name": "r²SCAN without spin–orbit coupling or phonons, as the bare bands' conductivity masses, averaged over each edge's carriers at 300 K", "program": "The DFT code and BoltzTraP2 26.3.1", "known_error": "In our tests against HSE06 with spin–orbit coupling, r²SCAN's mean masses were 8% off for the electrons of 12 semiconductors and 13% off for the holes of nine, which were mostly too light."}, "notes": ["A carrier's mass is the harmonic mean over directions.", "The distance to the next band is the least at one k-point, among the states within 0.1 eV of the edge.", "Spin–orbit coupling on its heavy atoms can change the masses markedly.", "Coordinates of k are in the reciprocal axes of the conventional cell.", "The remaining notes are on the crystal's structure and ground state.", "r²SCAN puts Cu's and Ag's filled d levels too high, so such a compound's gap is typically 0.6 to 1.1 eV too narrow, and can close."], "structure": {"cell": {"a": 7.994, "b": 11.362, "c": 8.059}, "sites": [["Ag", "4a", 0, 0, 0], ["Ca", "8b", 0.25, 0.25, 0.2162], ["Sb", "4a", 0, 0, 0.4883], ["S", "8c", 0, 0.2444, 0.4684], ["S", "8d", 0.2283, 0, 0.6943]], "relaxed_in": "r²SCAN", "starting_structure": "a calculated one from the Alexandria database"}, "values": {"electron_mass_mₑ": 0.48, "electron_masses_by_direction_mₑ": {"along a": 0.32, "along c": 0.35, "along b": 5.0}, "electron_density_of_states_mass_mₑ": 0.91, "effective_density_of_conduction_states_at_300_K_per_cm3": 2.2e+19, "conduction_bottom_at": "zone-boundary point k = (0, 0, 1)", "distance_to_the_next_conduction_band_eV": 0.05, "hole_mass_mₑ": 0.24, "hole_masses_by_direction_mₑ": {"along b": 0.15, "along a": 0.32, "along c": 0.4}, "hole_density_of_states_mass_mₑ": 0.25, "effective_density_of_valence_states_at_300_K_per_cm3": 3.1e+18, "valence_top_at": "zone-boundary point k = (0, 0, 1)", "distance_to_the_next_valence_band_eV": 0.5}, "ground_state": {"method": "r²SCAN", "program": "dft", "energy_above_hull_meV_per_atom": 13, "magnetic_order": "none"}, "run_times": {"this_property": ["r²SCAN single point with band energies (8 atoms, 4×4×4 k-mesh, bands at 58 k-points): 17 s on 4 vCPUs (AMD EPYC).", "r²SCAN single point with band energies, 5 runs (8 atoms, 4×4×4 k-mesh): from 12 s (bands at 257 k-points) to 28 s (bands at 278 k-points) on 16 vCPUs (AMD EPYC), summing to 77 s.", "BoltzTraP2, band interpolation and Boltzmann transport (8 atoms, 3 bands, 817 irreducible k-points): 28 s on 4 vCPUs (AMD EPYC).", "Together these used 24 vCPU-minutes."]}}